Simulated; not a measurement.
{"formula": "K2Li14Zr3O14", "space_group": "Immm", "property": "spin–orbit splittings at the band edges", "method": {"name": "r²SCAN with spin–orbit coupling", "program": "dft", "known_error": "In our tests on 11 semiconductors with no atom heavier than tellurium, r²SCAN's split-off energies were typically 5% under the measured ones (in Carrier and Wei, arXiv:cond-mat/0403409), while its gaps are usually too narrow, and its spin splittings have had only one test against measurement (Sakano et al., arXiv:1205.3005)."}, "notes": ["The bands, and so the gap, were made self-consistent with spin–orbit coupling, with no atom moved.", "The crystal has an inversion, which with time reversal keeps every level twofold, so no band's spins are split.", "Coordinates of k are in the reciprocal axes of the conventional cell.", "The remaining notes are on the crystal's structure and ground state.", "The gap in r²SCAN is typically 20 to 30% too narrow, by our tests."], "values": {"r²SCAN_gap_without_the_coupling_eV": 5.2, "r²SCAN_gap_with_the_coupling_eV": 5.2, "valence_top_at": "zone-boundary point k = (0, 0, 1)", "conduction_bottom_at": "Γ", "valence_spin_splitting_meV": 0, "valence_spin_splitting_coefficient_α_eV_Å": 0, "conduction_spin_splitting_meV": 0, "conduction_spin_splitting_coefficient_α_eV_Å": 0}, "structure": {"cell": {"a": 7.25, "b": 7.773, "c": 12.468}, "sites": [["K", "4e", 0.2623, 0, 0], ["Li", "4g", 0, 0.3458, 0], ["Li", "8l", 0, 0.3581, 0.2706], ["Li", "16o", 0.2274, 0.3411, 0.1354], ["Zr", "2c", 0.5, 0.5, 0], ["Zr", "4i", 0, 0, 0.2277], ["O", "4f", 0.2121, 0.5, 0], ["O", "8l", 0, 0.1799, 0.3721], ["O", "8l", 0, 0.2093, 0.129], ["O", "8m", 0.2863, 0, 0.2453]], "relaxed_in": "r²SCAN", "starting_structure": "a measured one from the Crystallography Open Database"}, "ground_state": {"method": "r²SCAN", "program": "dft", "energy_above_hull_meV_per_atom": 0, "magnetic_order": "none"}, "notes_on_the_results": {"notes": ["Without the coupling, neither edge is a threefold level that lies clear of the other bands, so no split-off energy is given."]}, "run_times": {"this_property": ["r²SCAN+SOC single point with band energies (33 atoms, 32 k-points, with a search for the band edges over many further k-points): 41 s on 16 vCPUs (AMD EPYC)."]}}